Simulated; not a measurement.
{"material": "amorphous SiO₂/largely crystalline HfO₂ with an oxide layer of 50% Hg and 50% Mo", "family": "dipole layers between amorphous silica and largely crystalline hafnia", "design": {"dopant": "Mo", "codopant": "Hg", "share": 50}, "added_cations_1e14_per_cm2": {"Hg": 3.63, "Mo": 3.63}, "method": "Learned potentials made this structure. NEP89 quenched the two films, and PET-MAD relaxed them, and then, with every mass set to 25 u, melted the middle of the stack at 5000 K, held it at 3200 K for 4.5 ps, cooled it to 1400 K in 9 ps and then to 100 K, and relaxed it. r²SCAN at 500 eV (PAW, Γ point, dipole correction) then relaxed it for up to 12 steps, towards 0.12 eV/Å. Atoms tagged 0 stayed where the potentials put them, and those tagged 2 moved as one body. The undoped stacks' and crystalline oxides' values were calculated beforehand in the DFT code, with the same PAW files. A threshold shift is the vacuum step of a blank, which is the same stack with a layer of HfO₂, less this stack's.", "check_against_measurements": "This method missed its check: for six elements, differences between mean shifts were 0.32 V off, where 0.25 was allowed and predicting no change gives 0.44. That supports a large change's direction, and not its size. The other quantities are unchecked. No measured shift was compared for Hg. No measured shift was compared for Mo.", "limits": "There is no silicon channel, gate metal or fixed charge, and the layer was put at the interface by hand. The potentials have no explicit long-range electrostatics. PET-MAD's energies favour large dipoles more than r²SCAN's do, so it probably exaggerates differences between layers. The slab's free faces can set its gap. The melt's height is fixed by an assumed volume for each oxide, which the added thickness mostly repeats.", "note": "This is one small glass. Its step scatters from glass to glass by 0.6 to 1.2 V, depending on the layer, so only the mean of many is a prediction. A state's shares are as the DFT code divides it among the atoms, and another division would give other shares.", "zero_of_the_shifts": "The blank only adds HfO₂ to HfO₂, which should shift nothing, yet its vacuum step lies 0.26 ± 0.05 V from that of the stack with no layer, for an unknown cause. So the zero of these shifts is unsure by about that much, and those from the blank were mostly more negative than the measured ones.", "threshold_shift_of_all_cells_V": {"mean": -0.669, "standard_error": 0.073, "cells": 98, "mean_from_the_stack_with_no_layer": -0.416}, "r2SCAN": {"vacuum_step_hafnia_less_silica_eV": -0.332, "slab_gap_eV": 1.057, "highest_filled_state_shares": {"O": 0.95, "Si": 0.0, "Hf": 0.05, "Hg": 0.0, "Mo": 0.0}, "lowest_empty_state_shares": {"O": 0.37, "Si": 0.02, "Hf": 0.0, "Hg": 0.0, "Mo": 0.6}, "threshold_shift_V": -1.348, "largest_force_left_eV_per_angstrom": 0.091, "dopants": {"Hg": {"effective_coordination_number": 2.1, "oxygen_bond_angstrom": 2.018, "share_of_its_oxygens_on_Si": 0.29, "share_of_its_oxygens_on_Hf": 0.43}, "Mo": {"effective_coordination_number": 4.34, "oxygen_bond_angstrom": 1.809, "share_of_its_oxygens_on_Si": 0.22, "share_of_its_oxygens_on_Hf": 0.5}}, "Si_O_Si_bridges": 45, "oxygens_on_one_Si": 6, "O_O_bonds": 0}, "structure_from_the_learned_potentials": {"cell_angstrom": [10.5, 10.5, 30.0], "elements": "O O Si O O Si O Si Si O O O Si O O O O O O O O O O Si O O O O O Si Si O Si Si O O O O Si O O O O Si Si O Si Si Si O O Si Si O Si O O O Si O O O Si O Si O O Si O O O Si O O Hf O O O Hf O Hf O O O O O O Hf O O Hf O O O O O Hf O Hf O Hf O Hf O Hf Hf O Hf Hf Hf O Hf O O Hf O O Hf O Hf O Hf O O O O O O O O Hf Hf O Hf O O O O Hf O Hf O O O Hg Mo O Hg O Hg O O O Mo Mo O Hg O O O O O O Mo O O O O", "tags": "101110010000011110111100011001100101111000100010100000101101001000011010121221211211122112111121122211222212222121212122112212211112111222211212111111111111111111111111", "positions_angstrom": [[6.793, 6.891, 11.189], [4.267, 9.809, 8.757], [2.542, 1.1, 11.868], [8.315, 5.444, 12.914], [10.324, 3.803, 13.599], [1.011, 0.326, 6.709], [6.202, 9.382, 6.836], [7.652, 0.199, 12.026], [4.406, 6.244, 7.178], [1.91, 1.123, 5.608], [3.037, 5.492, 7.569], [6.726, 3.792, 5.148], [10.164, 8.204, 6.597], [1.213, 6.528, 9.771], [6.433, 0.026, 13.091], [1.998, 10.136, 12.456], [8.578, 3.341, 11.515], [7.624, 4.59, 7.567], [2.489, 8.844, 10.309], [7.882, 9.283, 11.261], [1.731, 2.359, 12.465], [2.544, 0.944, 10.242], [8.337, 10.475, 7.827], [10.288, 6.881, 9.138], [7.386, 8.302, 8.875], [1.706, 3.942, 9.261], [8.98, 0.692, 12.754], [5.408, 3.419, 7.43], [9.9, 5.67, 8.132], [2.777, 8.774, 11.91], [4.836, 10.439, 13.029], [10.489, 1.35, 7.415], [3.357, 1.663, 6.135], [1.491, 5.065, 10.392], [8.288, 2.269, 6.495], [0.174, 4.845, 11.332], [2.909, 5.159, 11.152], [2.343, 4.767, 13.574], [7.794, 7.944, 10.385], [9.252, 4.658, 5.645], [2.946, 2.609, 7.416], [0.332, 9.541, 5.984], [4.347, 9.08, 12.281], [2.288, 4.052, 7.744], [7.985, 3.82, 6.176], [8.599, 2.178, 9.131], [7.697, 2.65, 10.366], [4.647, 9.438, 7.215], [2.761, 10.114, 9.303], [0.233, 6.815, 5.962], [1.908, 10.267, 7.934], [6.268, 4.406, 8.42], [8.918, 1.454, 7.733], [4.84, 5.424, 5.812], [1.42, 3.406, 13.715], [10.433, 8.205, 8.211], [2.461, 7.325, 12.572], [6.563, 3.727, 9.859], [7.622, 9.087, 7.49], [9.205, 7.146, 10.313], [4.16, 0.255, 6.362], [5.475, 5.844, 8.387], [9.482, 4.377, 12.335], [4.175, 7.852, 6.968], [10.364, 5.351, 6.6], [8.543, 8.26, 6.437], [1.026, 4.237, 6.743], [3.136, 5.818, 12.609], [4.768, 5.959, 12.802], [4.233, 2.712, 5.218], [7.06, 1.311, 10.991], [5.255, 3.833, 5.834], [10.396, 6.142, 20.468], [6.728, 0.742, 24.791], [7.173, 2.527, 20.809], [6.731, 4.241, 24.801], [1.477, 0.739, 24.792], [5.801, 5.955, 19.323], [2.772, 9.482, 24.423], [0.145, 7.543, 18.153], [7.095, 6.01, 20.781], [9.498, 2.489, 23.032], [8.202, 0.685, 20.904], [8.213, 4.358, 20.945], [6.615, 1.946, 15.916], [9.17, 7.741, 24.844], [6.776, 5.988, 22.84], [7.834, 2.542, 17.551], [5.679, 4.123, 21.168], [6.773, 9.491, 22.834], [4.56, 4.22, 19.455], [0.453, 0.803, 21.147], [2.768, 7.636, 20.842], [5.561, 7.734, 21.22], [6.777, 2.498, 22.838], [4.61, 0.628, 17.364], [9.701, 4.425, 19.405], [1.525, 5.985, 22.84], [2.775, 2.485, 24.425], [6.729, 7.742, 24.793], [7.131, 9.473, 20.758], [4.874, 4.52, 17.229], [8.024, 9.488, 24.418], [4.245, 9.484, 23.032], [0.111, 0.739, 23.318], [8.025, 2.487, 24.422], [3.516, 2.436, 19.187], [8.025, 5.988, 24.425], [2.774, 5.983, 24.427], [0.11, 7.738, 23.319], [3.918, 7.735, 24.85], [4.47, 0.603, 19.5], [3.923, 4.234, 24.852], [6.216, 2.625, 18.967], [5.359, 7.736, 23.322], [0.151, 8.388, 20.985], [4.247, 5.986, 23.039], [9.703, 0.708, 19.437], [1.477, 7.735, 24.795], [0.114, 4.239, 23.322], [3.063, 4.171, 20.94], [1.858, 9.524, 20.65], [9.169, 0.736, 24.843], [9.496, 9.489, 23.026], [8.739, 2.557, 19.475], [3.917, 0.73, 24.845], [1.527, 2.495, 22.838], [4.432, 10.485, 14.61], [6.147, 5.784, 14.951], [5.689, 0.838, 21.134], [4.481, 7.697, 19.514], [5.364, 4.238, 23.326], [3.372, 5.946, 19.107], [1.905, 2.436, 20.675], [9.021, 1.013, 17.498], [4.25, 2.488, 23.038], [1.523, 9.486, 22.836], [9.173, 4.236, 24.845], [5.359, 0.736, 23.32], [8.114, 7.723, 21.084], [1.896, 5.769, 20.612], [1.48, 4.238, 24.8], [3.013, 0.687, 20.969], [9.497, 5.988, 23.036], [1.17, 2.53, 17.019], [5.641, 0.428, 15.97], [5.84, 9.444, 19.271], [1.84, 5.797, 17.034], [0.697, 2.289, 18.962], [0.914, 9.628, 16.945], [5.073, 7.404, 17.275], [0.49, 3.943, 21.101], [3.267, 6.224, 15.577], [6.641, 6.351, 12.99], [4.919, 5.989, 16.263], [0.881, 9.059, 15.058], [10.118, 10.115, 13.979], [1.741, 2.673, 15.102], [3.357, 9.408, 19.177], [6.703, 9.654, 16.223], [8.474, 6.229, 19.073], [6.975, 7.836, 13.635], [4.104, 1.207, 12.333], [9.612, 7.657, 19.555], [0.856, 10.07, 18.909], [8.989, 4.067, 17.452], [1.088, 4.914, 18.667], [8.723, 9.312, 19.258]]}, "structure_after_r2SCAN": {"cell_angstrom": [10.5, 10.5, 30.0], "elements": "O O Si O O Si O Si Si O O O Si O O O O O O O O O O Si O O O O O Si Si O Si Si O O O O Si O O O O Si Si O Si Si Si O O Si Si O Si O O O Si O O O Si O Si O O Si O O O Si O O Hf O O O Hf O Hf O O O O O O Hf O O Hf O O O O O Hf O Hf O Hf O Hf O Hf Hf O Hf Hf Hf O Hf O O Hf O O Hf O Hf O Hf O O O O O O O O Hf Hf O Hf O O O O Hf O Hf O O O Hg Mo O Hg O Hg O O O Mo Mo O Hg O O O O O O Mo O O O O", "tags": "101110010000011110111100011001100101111000100010100000101101001000011010121221211211122112111121122211222212222121212122112212211112111222211212111111111111111111111111", "positions_angstrom": [[6.802, 6.835, 11.127], [4.267, 9.809, 8.757], [2.61, 1.113, 11.878], [8.432, 5.496, 12.829], [10.383, 3.78, 13.579], [1.011, 0.326, 6.709], [6.202, 9.382, 6.836], [7.713, 0.177, 12.038], [4.406, 6.244, 7.178], [1.91, 1.123, 5.608], [3.037, 5.492, 7.569], [6.726, 3.792, 5.148], [10.164, 8.204, 6.597], [1.228, 6.534, 9.744], [6.503, 0.046, 13.129], [2.062, 10.154, 12.469], [8.63, 3.344, 11.503], [7.624, 4.59, 7.567], [2.496, 8.854, 10.317], [7.86, 9.26, 11.259], [1.792, 2.394, 12.4], [2.615, 0.946, 10.249], [8.337, 10.475, 7.827], [10.288, 6.881, 9.138], [7.386, 8.302, 8.875], [1.738, 3.944, 9.263], [9.068, 0.6, 12.753], [5.408, 3.419, 7.43], [9.9, 5.67, 8.132], [2.833, 8.793, 11.914], [4.892, 10.437, 13.07], [10.489, 1.35, 7.415], [3.357, 1.663, 6.135], [1.539, 5.084, 10.38], [8.288, 2.269, 6.495], [0.236, 4.842, 11.315], [2.965, 5.201, 11.122], [2.373, 4.785, 13.54], [7.787, 7.921, 10.384], [9.252, 4.658, 5.645], [2.946, 2.609, 7.416], [0.332, 9.541, 5.984], [4.409, 9.114, 12.254], [2.288, 4.052, 7.744], [7.985, 3.82, 6.176], [8.599, 2.178, 9.131], [7.721, 2.654, 10.38], [4.647, 9.438, 7.215], [2.768, 10.116, 9.309], [0.233, 6.815, 5.962], [1.908, 10.267, 7.934], [6.268, 4.406, 8.42], [8.918, 1.454, 7.733], [4.84, 5.424, 5.812], [1.485, 3.4, 13.684], [10.433, 8.205, 8.211], [2.537, 7.341, 12.571], [6.577, 3.717, 9.854], [7.622, 9.087, 7.49], [9.219, 7.158, 10.312], [4.16, 0.255, 6.362], [5.475, 5.844, 8.387], [9.553, 4.374, 12.319], [4.175, 7.852, 6.968], [10.364, 5.351, 6.6], [8.543, 8.26, 6.437], [1.026, 4.237, 6.743], [3.194, 5.828, 12.596], [4.824, 5.947, 12.801], [4.233, 2.712, 5.218], [7.118, 1.309, 11.023], [5.255, 3.833, 5.834], [10.967, 5.684, 20.433], [7.32, 0.267, 24.731], [7.718, 2.062, 20.749], [7.323, 3.767, 24.741], [2.069, 0.265, 24.731], [6.367, 5.482, 19.245], [3.364, 9.008, 24.362], [0.692, 7.103, 18.09], [7.665, 5.536, 20.717], [10.09, 2.015, 22.972], [8.773, 0.222, 20.866], [8.787, 3.881, 20.913], [7.165, 1.586, 15.815], [9.762, 7.267, 24.783], [7.368, 5.514, 22.779], [8.394, 2.099, 17.481], [6.248, 3.661, 21.099], [7.365, 9.017, 22.774], [5.123, 3.759, 19.383], [1.031, 0.333, 21.075], [3.346, 7.184, 20.783], [6.153, 7.254, 21.15], [7.369, 2.023, 22.777], [5.281, 0.21, 17.326], [10.27, 3.94, 19.395], [2.117, 5.511, 22.779], [3.367, 2.011, 24.365], [7.321, 7.268, 24.732], [7.71, 9.001, 20.698], [5.36, 4.121, 17.095], [8.616, 9.014, 24.358], [4.837, 9.01, 22.972], [0.703, 0.265, 23.258], [8.617, 2.013, 24.362], [4.068, 1.971, 19.117], [8.617, 5.514, 24.364], [3.366, 5.509, 24.367], [0.702, 7.264, 23.258], [4.51, 7.261, 24.789], [5.035, 0.136, 19.44], [4.515, 3.759, 24.791], [6.763, 2.223, 18.885], [5.951, 7.261, 23.261], [0.726, 7.935, 20.905], [4.839, 5.511, 22.978], [10.254, 0.253, 19.398], [2.068, 7.261, 24.734], [0.706, 3.764, 23.262], [3.638, 3.713, 20.865], [2.427, 9.067, 20.57], [9.761, 0.261, 24.782], [10.088, 9.015, 22.966], [9.263, 2.086, 19.406], [4.509, 0.256, 24.785], [2.119, 2.021, 22.778], [4.598, 10.396, 14.666], [6.474, 5.45, 14.746], [6.264, 0.381, 21.056], [5.05, 7.235, 19.468], [5.956, 3.763, 23.265], [3.924, 5.498, 19.027], [2.485, 1.972, 20.613], [9.56, 0.556, 17.419], [4.842, 2.014, 22.978], [2.115, 9.012, 22.775], [9.765, 3.762, 24.785], [5.951, 0.261, 23.259], [8.702, 7.249, 21.018], [2.467, 5.313, 20.569], [2.072, 3.764, 24.74], [3.586, 0.221, 20.905], [10.089, 5.514, 22.975], [1.52, 2.245, 16.962], [6.113, 0.123, 15.807], [6.406, 8.972, 19.215], [2.304, 5.423, 17.035], [1.215, 1.86, 18.92], [1.25, 9.284, 16.848], [5.626, 6.963, 17.216], [1.074, 3.479, 21.054], [3.682, 5.922, 15.559], [6.703, 6.283, 12.946], [5.34, 5.607, 16.177], [0.988, 8.855, 14.939], [10.194, 9.984, 13.983], [1.866, 2.64, 15.025], [3.922, 8.945, 19.097], [7.118, 9.274, 15.852], [9.056, 5.739, 19.029], [6.959, 7.789, 13.58], [4.155, 1.219, 12.4], [10.175, 7.186, 19.515], [1.424, 9.647, 18.824], [9.61, 3.579, 17.392], [1.65, 4.439, 18.651], [9.291, 8.854, 19.199]]}, "run_times": ["melt and quench of 2 cells with the learned potential PET-MAD, 64 runs (168 atoms): 3,523 to 6,731 s each on 4 vCPUs (AMD EPYC, Intel Xeon).", "r²SCAN relaxation, 121 runs (168 atoms): 166 to 1,417 s each on 16 vCPUs (AMD EPYC, Intel Xeon).", "HSE06 single point, 3 runs (168 atoms): 482 to 1,076 s each on 16 vCPUs (AMD EPYC, Intel Xeon)."]}